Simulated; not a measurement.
{"formula": "CaPt4Si2", "space_group": "P4_2/mnm", "property": "optical response and colour of a metal", "method": {"name": "r²SCAN", "program": "dft", "known_error": "In our tests on 21 metals, its reflectance near 633 nm missed the measured one by 4 percentage points in the median, but by 19 to 28 in copper, TiN and AuAl₂, and in an earlier test by 38 in VN."}, "notes": ["The spectrum is that of independent particles, without local fields or spin–orbit coupling. The free electrons' damping isn't calculated, but taken as 0.1 eV. The transitions between bands are smeared by 0.1 eV, and their lifetimes, which would smooth peaks and dips, are left out.", "A reflectance is a flat surface's at normal incidence, and the colour is that of its mirror reflection in daylight. They and ε are means over polarisations. The film is free-standing and has that mean ε, and the sunlight is AM1.5G. The sphere is far smaller than the wavelength, and a value for a range is a mean over photon energy.", "The lowest plasmon is taken as the first energy at which ε₁ rises through zero with an ε₂ under 2, or under 5 if that zero is sharp. The strongest peak of energy loss can lie far higher. Over 8 eV ε₁ often grazes zero, so the plasmon can be many eV wide, and another zero could have counted. Its energy hasn't been tested against measurement."], "structure": {"cell": {"a": 7.788, "c": 3.782}, "sites": [["Ca", "2a", 0, 0, 0], ["Pt", "8i", 0.18, 0.572, 0], ["Si", "4f", 0.2696, 0.2696, 0]], "relaxed_in": "r²SCAN", "starting_structure": "a calculated one from the Open Quantum Materials Database"}, "values": {"unscreened_plasma_energy_of_free_electrons_eV": 4.07, "least_unscreened_plasma_energy_over_polarisations_eV": 3.24, "polarisation_of_plasmon_and_onset": "along c", "lowest_plasmon_eV": 15.22, "interband_onset_eV": null, "reflectance_percent": {"450 nm": 51, "550 nm": 57, "633 nm": 56, "650 nm": 56}, "permittivity_at_633_nm": {"ε1": 0.81, "ε2": 23}, "interband_ε2": {"0.5 eV": 69, "0.75 eV": 43, "1 eV": 23, "1.25 eV": 17, "1.5 eV": 16, "2 eV": 22, "3 eV": 11, "5 eV": 6.3}, "colour_CIELAB": {"L*": 80, "a*": -3, "b*": 5, "C*": 6}, "sunlight_absorbed_by_an_opaque_piece_percent": 42, "daylight_through_a_10_nm_film_percent": 22, "width_of_hyperbolic_range_eV": 0.0, "absorption_of_a_small_sphere_in_water_um2_per_um3": {"400 to 700 nm": 17, "700 to 1350 nm": 5.9}, "mean_interband_ε2_from_800_to_2500_nm": 30}, "ground_state": {"method": "r²SCAN", "program": "dft", "energy_above_hull_meV_per_atom": 50, "magnetic_order": "none"}, "notes_on_the_results": {"notes": ["The free electrons' plasma energy is 4.07 eV (3.2 across c and 5.4 along c). The plasmon is given for light polarised along c, where the crystal conducts best. That polarisation's ε₁ first rises through zero at 4.27 eV, but with an ε₂ of 6.4 that is too damped to count as a plasmon. The lowest zero that is sharp, or has little loss, is the plasmon at 15.22 eV.", "Up to 8 eV, the mean ε₂ of the transitions between bands has a local peak of 23 at 1.9 eV. For light polarised along c, the ε₂ of the transitions between bands is already over 1 at 0.3 eV, the lowest energy that is looked at, so no onset is given. A clear window, in which it stays under 1 just above the plasmon, is looked for only where the plasmon lies under 5 eV.", "At 633 nm, by axis, ε is 3.7 + 24i across c and −4.9 + 21i along c. Depending on the polarisation, it reflects 54% across c and 59% along c, a contrast of 5 points.", "The absorption of a small sphere of it in water has no strong, clear peak between 0.5 and 5 eV, but rises to 55 μm² per μm³ by 5 eV. The sphere's plasmon needs ε₁ near −3.5 and a small ε₂.", "From 1.17 eV to 2.25 eV, ε₁ is negative for one polarisation and positive for another, and that is the widest of several such stretches. But to count as hyperbolic it has to be larger in size than ε₂ in both, and no such range is 0.05 eV wide. Within that stretch it comes nearest at 1.52 eV, where ε is 12 + 16i across c and −13 + 16i along c."]}, "run_times": {"this_property": ["r²SCAN single point with independent-particle optics (14 atoms, 252 k-points, 63-point k-mesh for the optics, 212 bands, k·p interpolation between the k-points): 1.9 min on 4 vCPUs (AMD EPYC)."]}}